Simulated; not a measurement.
{"formula": "Rb2BeTe2", "space_group": "Ibam", "property": "orbital make-up of the electronic states", "method": {"name": "r²SCAN+rVV10, with Löwdin's projections of the states", "program": "our DFT code", "known_error": "In our tests on 61 crystals, our DFT code and VASP agreed within 0.05 eV on a centre and 1 point on a share nine times in ten, but another choice of orbitals often changes a share by 10 to 60% of itself, and typically moves a centre by 0.1 eV, or by 0.3 for an early metal's d and 0.7 for a metal's p."}, "notes": ["Our DFT code projects the states on free atoms' orbitals, made orthogonal by Löwdin's method, and our own script averages over energy, so counts and shares are approximate.", "A shell's centre is the mean energy of the middle 80% of its filled states, over all its element's atoms, and its marks are the means around their 10% and 90% points. Its count includes its share of the bonds, so a formally empty shell has one too.", "Energies are from the valence-band top, and states are counted down to −17 eV. A shell may have gaps between its marks, so its centre is a mean and needn't be a level. Weight in a distant band can pull a mark far out, and the centre too.", "The shares of the highest filled and the lowest empty state are means over any states that are degenerate with them. Those within 0.3 eV can differ, since a flatter band nearby can outweigh that state.", "These states are calculated without spin–orbit coupling, which would split Rb 4p and Te 5p.", "The remaining notes are on the crystal's structure and ground state.", "The gap in r²SCAN+rVV10 is typically 20 to 30% too narrow, by our tests.", "With spin–orbit coupling a gap in r²SCAN+rVV10 is usually too narrow, so it needn't be nearer the real one than the gap without."], "caution": "Some of these results are doubtful; see the notes after them.", "values": {"filled_shells": {"Rb 4p": {"electrons_per_atom": 6.0, "centre_eV": -11.11, "lower_mark_eV": -11.4, "upper_mark_eV": -10.7}, "Te 5s": {"electrons_per_atom": 1.7, "centre_eV": -9.86, "lower_mark_eV": -11.1, "upper_mark_eV": -7.8}, "Te 5p": {"electrons_per_atom": 4.8, "centre_eV": -1.35, "lower_mark_eV": -3.3, "upper_mark_eV": -0.3}}, "shares_within_0.3_eV_of_the_valence_band_top_percent": {"Te 5p": 96, "the rest": 4}, "shares_within_0.3_eV_of_the_conduction_band_bottom_percent": {"Te 5p": 8, "Te 5s": 3, "the rest": 89}, "shares_of_the_highest_filled_state_percent": {"Te 5p": 98, "the rest": 2}, "shares_of_the_lowest_empty_state_percent": {"Te 5p": 6, "Te 5s": 4, "the rest": 91}}, "structure": {"cell": {"a": 7.391, "b": 14.279, "c": 6.708}, "sites": [["Rb", "8j", 0.1736, 0.3561, 0], ["Be", "4a", 0, 0, 0.25], ["Te", "8j", 0.1727, 0.0969, 0]], "relaxed_in": "r²SCAN+rVV10", "starting_structure": "a calculated one, made by putting other elements into a structure from the Materials Project or the Crystallography Open Database and relaxing it with the learned potential PET-OMat"}, "ground_state": {"method": "r²SCAN+rVV10", "program": "our DFT code", "energy_above_hull_meV_per_atom": 0, "magnetic_order": "none"}, "notes_on_the_results": {"notes": ["The highest energy at which Rb 4p holds most of the states is −10.95 eV, and the next band begins 0.40 eV above that.", "The rest of the states lies in shells that aren't named, such as most elements' outer s, or in no orbital, as between the atoms. At the conduction-band bottom it is so large that the named shells are a poor description. Most metals' empty p shells aren't projected on, so their neighbours' counts and shares take in part of that weight."]}, "run_times": {"this_property": ["Our DFT code, r²SCAN+rVV10 single point with density of states (10 atoms, 4×4×4 k-mesh, 9×9×9 k-mesh for the density of states): 26 s on 16 vCPUs (AMD EPYC)."]}}